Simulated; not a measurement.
{"formula": "Pd4Pt3In", "space_group": "C2/m", "property": "Bader charges", "method": {"name": "r²SCAN, with Bader's analysis of the density", "program": "our DFT code", "known_error": "In our tests on over 100 crystals, our DFT code's and VASP's mean charges of an element differed by 0.01 e in the median, and by about 0.3 e at most, in perchlorates, where our DFT code's match a calculation with all the electrons."}, "notes": ["Sites are numbered by element in the order of the structure's list, and are given only where an element's atoms differ by 0.05 e or more.", "A Bader charge is not an oxidation state: in a salt it's usually smaller, and in an alloy it also counts how the atoms share the space.", "Our own script averages the atoms' charges, and gives any maximum of the density on a bond between two like atoms of a non-metal or metalloid to those atoms.", "Electrons between the atoms, as in an electride, count as an atom's unless the density has a maximum there.", "The values leave out spin–orbit coupling."], "values": {"mean_charges_e": {"Pd": -0.03, "Pt": -0.28, "In": 0.95}, "charges_of_unlike_sites_e": {"Pd1": 0.05, "Pd2": -0.11, "Pt1": -0.16, "Pt2": -0.34}, "mean_basin_volumes_Å3": {"Pd": 14.8, "Pt": 17.1, "In": 13.7}}, "structure": {"cell": {"a": 8.751, "b": 3.994, "c": 8.023, "beta": 117.48}, "sites": [["Pd", "4i", 0.2489, 0, 0.8756], ["Pd", "4i", 0.2494, 0, 0.3718], ["Pt", "2a", 0, 0, 0], ["Pt", "4i", 0.4993, 0, 0.7543], ["In", "2c", 0, 0, 0.5]], "relaxed_in": "r²SCAN", "starting_structure": "a calculated one from the Alexandria database"}, "ground_state": {"method": "r²SCAN", "program": "our DFT code", "energy_above_hull_meV_per_atom": 30, "magnetic_order": "none"}, "run_times": {"this_property": ["Our DFT code, r²SCAN single point with Bader charges (8 atoms, 810 k-points): 23 s on 16 vCPUs (AMD EPYC)."]}}